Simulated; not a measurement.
{"formula": "LiH2SI", "space_group": "Pmma", "property": "orbital make-up of the electronic states", "method": {"name": "r²SCAN+rVV10, with Löwdin's projections of the states", "program": "our DFT code", "known_error": "In our tests on 61 crystals, our DFT code and VASP agreed within 0.05 eV on a centre and 1 point on a share nine times in ten, but another choice of orbitals often changes a share by 10 to 60% of itself, and typically moves a centre by 0.1 eV, or by 0.3 for an early metal's d and 0.7 for a metal's p."}, "notes": ["Our DFT code projects the states on free atoms' orbitals, made orthogonal by Löwdin's method, and our own script averages over energy, so counts and shares are approximate.", "A shell's centre is the mean energy of the middle 80% of its filled states, over all its element's atoms, and its marks are the means around their 10% and 90% points. Its count includes its share of the bonds, so a formally empty shell has one too.", "Energies are from the valence-band top, and states are counted down to −12 eV, or −17 for S 3p and I 5p. A shell may have gaps between its marks, so its centre is a mean and needn't be a level. Weight in a distant band can pull a mark far out, and the centre too.", "The shares of the highest filled and the lowest empty state are means over any states that are degenerate with them. Those within 0.3 eV can differ, since a flatter band nearby can outweigh that state.", "The rest of the states lies in shells that aren't named, such as most elements' outer s, or in no orbital, as between the atoms. Most metals' empty p shells aren't projected on, so their neighbours' counts and shares take in part of that weight.", "These states are calculated without spin–orbit coupling, which would split I 5p.", "The remaining notes are on the crystal's structure and ground state.", "The gap in r²SCAN+rVV10 is typically 20 to 30% too narrow, by our tests.", "With spin–orbit coupling a gap in r²SCAN+rVV10 is usually too narrow, so it needn't be nearer the real one than the gap without."], "values": {"filled_shells": {"H 1s": {"electrons_per_atom": 0.6, "centre_eV": -5.5, "lower_mark_eV": -6.2, "upper_mark_eV": -3.9}, "S 3p": {"electrons_per_atom": 4.5, "centre_eV": null, "lower_mark_eV": null, "upper_mark_eV": -0.8}, "I 5p": {"electrons_per_atom": 5.7, "centre_eV": -0.85, "lower_mark_eV": -2.0, "upper_mark_eV": -0.2}}, "shares_within_0.3_eV_of_the_valence_band_top_percent": {"I 5p": 90, "S 3p": 8, "the rest": 1}, "shares_within_0.3_eV_of_the_conduction_band_bottom_percent": {"H 1s": 40, "S 3p": 37, "I 5p": 1, "the rest": 22}, "shares_of_the_highest_filled_state_percent": {"I 5p": 99, "S 3p": 1}, "shares_of_the_lowest_empty_state_percent": {"H 1s": 40, "S 3p": 38, "the rest": 22}}, "structure": {"cell": {"a": 7.11, "b": 4.274, "c": 6.415}, "sites": [["Li", "2a", 0, 0, 0], ["H", "4k", 0.25, 0.2282, 0.4374], ["S", "2e", 0.25, 0, 0.2907], ["I", "2f", 0.25, 0.5, 0.8215]], "relaxed_in": "r²SCAN+rVV10", "starting_structure": "a calculated one, made by putting other elements into a structure from the Materials Project or the Crystallography Open Database and relaxing it with the learned potential PET-OMat"}, "ground_state": {"method": "r²SCAN+rVV10", "program": "our DFT code", "energy_above_hull_meV_per_atom": 7, "magnetic_order": "none"}, "notes_on_the_results": {"notes": ["Part of S 3p lies far down, among the s bands, which pull its lower mark down to −5.9 eV, and can pull its centre too, which comes out at −3.38 eV, so neither is given as a value."]}, "run_times": {"this_property": ["Our DFT code, r²SCAN+rVV10 single point with density of states (10 atoms, 96 k-points, 936-point k-mesh for the density of states): 18 s on 16 vCPUs (Intel Xeon)."]}}